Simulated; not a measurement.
{"material": "amorphous Zn₀.₇Sc₀.₃O₀.₇N₀.₃ on 4H-SiC", "family": "amorphous insulators on GaN and silicon carbide", "design": {"channel": "4H-SiC", "host": "Zn", "guest": "Sc", "share": 0.3, "nitrogen": 0.3}, "what": "one cell of amorphous Zn₀.₇Sc₀.₃O₀.₇N₀.₃", "formula": "Sc20Zn47N20O47", "method": "Quenched from the melt with the learned potential PET-MAD, which also gave the vibrations, and relaxed with its cell in r²SCAN (our DFT code). The gap with vibrations is from one snapshot, so its difference from the gap at rest is noisy. A gap is at Γ. It passes over one filled level for every 20 anions, and up to as many empty ones that are spread over fewer than ten atoms. The optical permittivity is from r²SCAN in VASP.", "check_against_measurements": {"summary": "Barriers for holes were compared with 18 photoemission values from three groups, mostly of simple oxides on GaN. A change of insulator within one group's values was 0.63 eV off, against 1.03 eV for predicting no change, but among the metal oxides alone it was hardly better than predicting no change. Barriers for electrons failed the same check (1.6 eV off, no better than no change), and oxynitrides, the interface's own dipole and the other properties are unchecked.", "properties": {"barrier for holes": {"bar": "missed, with an error in a change of 0.63 eV, where 0.5 was allowed and predicting no change gives 1.03", "least_change_taken_as_resolved": "0.65 eV"}}, "failed": {"barrier for electrons": "an error in a change of 1.63 eV, against a bar of 0.50 and 1.60 for predicting no change"}}, "known_limit": "Against 12 measured cases on GaN and SiC, ten of this method's conduction edges were within about 0.8 eV, as often high as low. MgO's was about 3 eV too low, and that of an oxide of Al and Ti 1.5 eV too high. So a change in the barrier for electrons between insulators was no better than predicting none.", "caveats": ["By our own rule, a cell is partly crystallised if its cations' strongest Bragg peak is over half a perfect crystal's. Glassy ones have 0.15 to 0.4 of it, and some lie between.", "The hybrid's gaps of these glasses can miss those of real films by about 2 eV either way. Silica's is 9.9 eV against a measured 8.9 (Afanas'ev and Stesmans, 2000), and MgO's barriers on GaN are 2.3 eV for holes and 0.1 for electrons, against a measured 1.2 and 2.8 (Supardan and colleagues, 2019)."], "quench_ps": 15.0, "partly_crystallised": false, "density_g_cm3": 4.652, "optical_permittivity_zz": 4.648, "gap_ev": {"r2scan": 1.868, "hse06": 2.797, "dielectric_dependent_pbe0": 3.239, "dielectric_dependent_pbe0_with_vibrations": 3.112}, "cations": {"Sc": {"anions_around": 5.15, "median_bond_angstrom": 2.107}, "Zn": {"anions_around": 3.511, "median_bond_angstrom": 1.988}}, "largest_force_left_ev_angstrom": 0.035, "structure_from_learned_potential": {"lattice_angstrom": [[12.161, 0.0, 0.0], [0.0, 12.161, 0.0], [0.0, 0.0, 12.161]], "sites_fractional": [["Zn", 0.4147, 0.6814, 0.8528], ["Zn", 0.9567, 0.7782, 0.2131], ["N", 0.0738, 0.1332, 0.0282], ["O", 0.0715, 0.0378, 0.4904], ["O", 0.3159, 0.7362, 0.2679], ["O", 0.8044, 0.3698, 0.6118], ["Zn", 0.9831, 0.469, 0.8584], ["Zn", 0.4207, 0.5886, 0.2473], ["Sc", 0.6385, 0.4001, 0.6321], ["O", 0.614, 0.1856, 0.9421], ["O", 0.6595, 0.4159, 0.8283], ["Sc", 0.821, 0.7972, 0.5563], ["O", 0.8117, 0.911, 0.4379], ["Zn", 0.0543, 0.1502, 0.367], ["Zn", 0.5282, 0.7386, 0.0731], ["O", 0.9603, 0.567, 0.0044], ["Zn", 0.6687, 0.364, 0.339], ["N", 0.1352, 0.5053, 0.8756], ["Sc", 0.872, 0.4952, 0.1216], ["N", 0.8182, 0.297, 0.0791], ["O", 0.9703, 0.4326, 0.4511], ["O", 0.6626, 0.8197, 0.0814], ["O", 0.1652, 0.5267, 0.3606], ["Sc", 0.2119, 0.8758, 0.2814], ["O", 0.1559, 0.0444, 0.2872], ["Zn", 0.2878, 0.6874, 0.083], ["N", 0.3725, 0.3451, 0.7984], ["Zn", 0.8319, 0.0822, 0.2693], ["Zn", 0.5868, 0.5005, 0.058], ["O", 0.9859, 0.8354, 0.5448], ["O", 0.2068, 0.9075, 0.1204], ["Zn", 0.8666, 0.3014, 0.233], ["Sc", 0.364, 0.3897, 0.1115], ["O", 0.6954, 0.5677, 0.6536], ["N", 0.3051, 0.4048, 0.5273], ["Sc", 0.6167, 0.0993, 0.6919], ["Zn", 0.841, 0.9613, 0.0751], ["Zn", 0.6044, 0.9442, 0.1804], ["Zn", 0.1619, 0.6541, 0.2721], ["N", 0.3937, 0.7543, 0.9888], ["Zn", 0.6572, 0.9476, 0.4328], ["O", 0.3131, 0.914, 0.4093], ["Zn", 0.6887, 0.5835, 0.2417], ["Sc", 0.0659, 0.8565, 0.6806], ["O", 0.429, 0.7639, 0.5627], ["Zn", 0.1731, 0.8443, 0.8789], ["Sc", 0.1254, 0.5031, 0.0544], ["Sc", 0.5525, 0.667, 0.6257], ["O", 0.5015, 0.5063, 0.6151], ["Zn", 0.1513, 0.6116, 0.7603], ["N", 0.3314, 0.2234, 0.1646], ["Zn", 0.2954, 0.2427, 0.5176], ["Zn", 0.2653, 0.4004, 0.3619], ["Sc", 0.7115, 0.576, 0.8207], ["O", 0.8737, 0.0468, 0.9369], ["Sc", 0.6854, 0.8268, 0.7754], ["N", 0.3984, 0.1659, 0.4075], ["O", 0.2256, 0.8804, 0.6446], ["O", 0.6077, 0.0672, 0.5344], ["Zn", 0.3536, 0.2142, 0.7224], ["O", 0.4552, 0.0752, 0.7688], ["O", 0.2228, 0.3637, 0.0263], ["O", 0.8533, 0.8539, 0.7193], ["Zn", 0.0774, 0.0203, 0.1432], ["N", 0.1425, 0.6482, 0.5983], ["Zn", 0.2662, 0.1585, 0.2993], ["Zn", 0.1148, 0.0559, 0.8989], ["Sc", 0.3379, 0.9108, 0.0239], ["Sc", 0.3175, 0.9922, 0.7299], ["O", 0.8815, 0.5627, 0.7718], ["O", 0.7825, 0.1271, 0.7335], ["Zn", 0.4467, 0.0192, 0.3777], ["Sc", 0.6766, 0.1974, 0.1041], ["O", 0.6423, 0.976, 0.8194], ["Zn", 0.8709, 0.2632, 0.7268], ["O", 0.9077, 0.3248, 0.867], ["Zn", 0.0496, 0.6968, 0.4762], ["N", 0.2561, 0.9703, 0.8853], ["Zn", 0.1899, 0.5157, 0.5322], ["Zn", 0.3626, 0.4604, 0.6828], ["O", 0.8384, 0.6525, 0.1947], ["N", 0.5431, 0.904, 0.3322], ["O", 0.0474, 0.0118, 0.752], ["O", 0.5731, 0.2567, 0.6977], ["Zn", 0.8518, 0.5295, 0.6171], ["Zn", 0.7704, 0.3717, 0.9416], ["Sc", 0.5313, 0.3152, 0.8606], ["Zn", 0.9353, 0.2091, 0.001], ["O", 0.7697, 0.7272, 0.8798], ["O", 0.8762, 0.6432, 0.5008], ["O", 0.4955, 0.3868, 0.0105], ["Zn", 0.2453, 0.4001, 0.8643], ["Zn", 0.5437, 0.2048, 0.4874], ["Zn", 0.913, 0.7177, 0.806], ["O", 0.7359, 0.5368, 0.0027], ["Sc", 0.9781, 0.9266, 0.4024], ["O", 0.9493, 0.9625, 0.2339], ["Zn", 0.0288, 0.7153, 0.9907], ["N", 0.4824, 0.9935, 0.0619], ["O", 0.6013, 0.2671, 0.2274], ["Zn", 0.8882, 0.0069, 0.7751], ["Zn", 0.2274, 0.9944, 0.5137], ["O", 0.57, 0.692, 0.7924], ["N", 0.902, 0.1992, 0.3495], ["N", 0.5567, 0.6105, 0.1645], ["O", 0.0176, 0.4295, 0.1718], ["Zn", 0.5214, 0.0325, 0.9143], ["N", 0.782, 0.4543, 0.2803], ["Zn", 0.4145, 0.114, 0.1119], ["O", 0.3289, 0.6178, 0.7415], ["Zn", 0.459, 0.2582, 0.2883], ["Sc", 0.778, 0.7169, 0.0474], ["N", 0.0679, 0.7816, 0.3321], ["N", 0.7311, 0.0468, 0.1563], ["Zn", 0.0937, 0.1253, 0.6365], ["Zn", 0.8597, 0.5349, 0.3899], ["Zn", 0.2865, 0.7211, 0.6099], ["N", 0.2578, 0.1234, 0.6293], ["O", 0.9872, 0.2332, 0.6197], ["O", 0.4806, 0.6183, 0.3999], ["O", 0.9152, 0.8158, 0.0582], ["O", 0.2963, 0.5365, 0.1346], ["O", 0.6643, 0.7978, 0.6122], ["O", 0.4061, 0.4154, 0.2884], ["N", 0.0666, 0.7524, 0.8303], ["Zn", 0.7368, 0.1006, 0.8917], ["Sc", 0.4606, 0.4652, 0.4584], ["O", 0.1301, 0.6694, 0.1071], ["Zn", 0.1946, 0.2167, 0.0747], ["Sc", 0.432, 0.7815, 0.3964], ["Sc", 0.9037, 0.2953, 0.4988], ["N", 0.5905, 0.354, 0.4711], ["Zn", 0.0588, 0.4073, 0.3219], ["O", 0.1608, 0.2754, 0.3594]]}, "structure_after_r2scan": {"lattice_angstrom": [[12.275, 0.168, -0.086], [0.168, 12.061, -0.096], [-0.086, -0.096, 12.068]], "sites_fractional": [["Zn", 0.4251, 0.6814, 0.844], ["Zn", 0.9579, 0.772, 0.2115], ["N", 0.0782, 0.1364, 0.0269], ["O", 0.0721, 0.0393, 0.4851], ["O", 0.3192, 0.729, 0.287], ["O", 0.8041, 0.3648, 0.6109], ["Zn", 0.9789, 0.4662, 0.8564], ["Zn", 0.4158, 0.5931, 0.2498], ["Sc", 0.6395, 0.3978, 0.6329], ["O", 0.6132, 0.1833, 0.9401], ["O", 0.6581, 0.4164, 0.8257], ["Sc", 0.821, 0.8017, 0.549], ["O", 0.8119, 0.9147, 0.4273], ["Zn", 0.0567, 0.1506, 0.3604], ["Zn", 0.5253, 0.7335, 0.0788], ["O", 0.9553, 0.5655, 0.0054], ["Zn", 0.6672, 0.3692, 0.3401], ["N", 0.1291, 0.5023, 0.8742], ["Sc", 0.8704, 0.4921, 0.122], ["N", 0.8151, 0.2968, 0.0799], ["O", 0.9714, 0.4344, 0.4558], ["O", 0.6572, 0.8129, 0.0825], ["O", 0.1613, 0.5279, 0.3612], ["Sc", 0.2139, 0.8743, 0.2827], ["O", 0.1625, 0.0465, 0.2832], ["Zn", 0.2823, 0.6789, 0.06], ["N", 0.3719, 0.3417, 0.8014], ["Zn", 0.8289, 0.0834, 0.2715], ["Zn", 0.588, 0.5012, 0.0637], ["O", 0.9825, 0.8413, 0.541], ["O", 0.2139, 0.9019, 0.1199], ["Zn", 0.8596, 0.3002, 0.2372], ["Sc", 0.3662, 0.3918, 0.1127], ["O", 0.6964, 0.5645, 0.6454], ["N", 0.3029, 0.4088, 0.5313], ["Sc", 0.619, 0.097, 0.6924], ["Zn", 0.8483, 0.964, 0.0792], ["Zn", 0.6055, 0.9429, 0.178], ["Zn", 0.1689, 0.6516, 0.2672], ["N", 0.3952, 0.748, 0.9856], ["Zn", 0.658, 0.9484, 0.4261], ["O", 0.3161, 0.9199, 0.4091], ["Zn", 0.6898, 0.5904, 0.247], ["Sc", 0.0721, 0.8427, 0.6741], ["O", 0.426, 0.7774, 0.5758], ["Zn", 0.1671, 0.848, 0.8825], ["Sc", 0.1201, 0.5, 0.054], ["Sc", 0.5554, 0.6646, 0.6046], ["O", 0.5006, 0.5042, 0.6263], ["Zn", 0.1494, 0.6119, 0.7629], ["N", 0.3343, 0.2277, 0.1695], ["Zn", 0.2923, 0.2446, 0.5253], ["Zn", 0.2641, 0.4002, 0.3652], ["Sc", 0.7098, 0.5766, 0.8145], ["O", 0.8774, 0.0461, 0.9398], ["Sc", 0.683, 0.8242, 0.7667], ["N", 0.3984, 0.1714, 0.4126], ["O", 0.2238, 0.8811, 0.6395], ["O", 0.6125, 0.067, 0.5332], ["Zn", 0.3529, 0.2066, 0.7283], ["O", 0.4564, 0.071, 0.7658], ["O", 0.2254, 0.3653, 0.0276], ["O", 0.848, 0.8518, 0.7157], ["Zn", 0.0825, 0.0211, 0.1395], ["N", 0.1392, 0.6591, 0.6001], ["Zn", 0.2698, 0.1598, 0.3016], ["Zn", 0.118, 0.0596, 0.8938], ["Sc", 0.3409, 0.9083, 0.0205], ["Sc", 0.3225, 0.9829, 0.7254], ["O", 0.8802, 0.5626, 0.7679], ["O", 0.7833, 0.1229, 0.7355], ["Zn", 0.4464, 0.0228, 0.3785], ["Sc", 0.6749, 0.1987, 0.1041], ["O", 0.6444, 0.974, 0.82], ["Zn", 0.8697, 0.2581, 0.7283], ["O", 0.9044, 0.3243, 0.8694], ["Zn", 0.0475, 0.6979, 0.4699], ["N", 0.258, 0.9679, 0.8809], ["Zn", 0.186, 0.5211, 0.5347], ["Zn", 0.3614, 0.4599, 0.6877], ["O", 0.8371, 0.6518, 0.1971], ["N", 0.5405, 0.9039, 0.3297], ["O", 0.0479, 0.0049, 0.7505], ["O", 0.5716, 0.2552, 0.695], ["Zn", 0.8524, 0.5273, 0.6127], ["Zn", 0.767, 0.3714, 0.9414], ["Sc", 0.5315, 0.3165, 0.8596], ["Zn", 0.9359, 0.2097, 0.0022], ["O", 0.7678, 0.7266, 0.8761], ["O", 0.8791, 0.6457, 0.5001], ["O", 0.4963, 0.3902, 0.0112], ["Zn", 0.2423, 0.3977, 0.8627], ["Zn", 0.5428, 0.2064, 0.4933], ["Zn", 0.9104, 0.7195, 0.8027], ["O", 0.7317, 0.5387, 0.0037], ["Sc", 0.9771, 0.9303, 0.3989], ["O", 0.9544, 0.9694, 0.2282], ["Zn", 0.0245, 0.7132, 0.9867], ["N", 0.4822, 0.9922, 0.0593], ["O", 0.5973, 0.2723, 0.2262], ["Zn", 0.8921, 0.0011, 0.7762], ["Zn", 0.2265, 0.9976, 0.5123], ["O", 0.5719, 0.692, 0.7824], ["N", 0.9026, 0.1987, 0.3523], ["N", 0.5527, 0.6089, 0.1764], ["O", 0.0175, 0.4282, 0.1714], ["Zn", 0.5228, 0.0321, 0.9132], ["N", 0.7807, 0.4542, 0.2807], ["Zn", 0.4168, 0.1167, 0.1113], ["O", 0.322, 0.6183, 0.7453], ["Zn", 0.4604, 0.263, 0.2952], ["Sc", 0.7775, 0.7153, 0.0448], ["N", 0.0696, 0.7818, 0.3285], ["N", 0.7292, 0.0459, 0.1564], ["Zn", 0.0943, 0.1193, 0.6398], ["Zn", 0.8593, 0.536, 0.3891], ["Zn", 0.2878, 0.7211, 0.6134], ["N", 0.2572, 0.1202, 0.6307], ["O", 0.9907, 0.2333, 0.6276], ["O", 0.5008, 0.6259, 0.4308], ["O", 0.9123, 0.8122, 0.0593], ["O", 0.2941, 0.5398, 0.1363], ["O", 0.6645, 0.7973, 0.5999], ["O", 0.403, 0.4254, 0.2954], ["N", 0.0637, 0.7532, 0.8317], ["Zn", 0.7385, 0.0954, 0.8936], ["Sc", 0.4587, 0.4682, 0.4655], ["O", 0.1307, 0.6687, 0.1013], ["Zn", 0.1975, 0.2193, 0.0773], ["Sc", 0.4347, 0.7873, 0.4053], ["Sc", 0.91, 0.2943, 0.5022], ["N", 0.5871, 0.3551, 0.4701], ["Zn", 0.0567, 0.4086, 0.3235], ["O", 0.1599, 0.2768, 0.3605]]}, "run_times": ["r²SCAN and HSE06 on the channel's crystal in our DFT code (8 atoms): 8 s on 16 vCPUs (Intel Xeon).", "melt, quench and vibrations of the glass with PET-MAD, 6 runs (134 atoms): 1,525 to 3,620 s each on 4 vCPUs (AMD EPYC, Intel Xeon).", "r²SCAN relaxation of the glass in our DFT code, 6 runs (134 atoms): 184 to 1,358 s each on 16 vCPUs (Intel Xeon).", "levels of the glass in our DFT code, once with HSE06 and twice with dielectric-dependent PBE0, 6 runs (134 atoms): 688 to 2,129 s each on 16 vCPUs (Intel Xeon).", "melt and quench of the insulator on the channel with PET-MAD, 10 runs (304 atoms): 713 to 1,803 s each on 16 vCPUs (AMD EPYC, Intel Xeon).", "r²SCAN relaxation of the stack in our DFT code, 10 runs (400 atoms): 413 to 1,052 s each on 16 vCPUs (AMD EPYC, Intel Xeon)."]}